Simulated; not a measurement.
{"formula": "PdAuGe2", "space_group": "P-3m1", "property": "relaxed structure and formation energy", "method": {"name": "r²SCAN", "program": "dft", "known_error": "On alloys and other crystals with few anions or none in our tests, it missed measured formation enthalpies by 0.05 eV per atom and volumes by 1.5% on average. Its competing phases and elements may have used any of our builds. Put on one zero, their energies agreed within 0.13 meV per atom in nine of ten, but about one magnetic run in fifty ended in another state."}, "notes": ["A learned potential took the relaxation's first steps, and DFT finished it. No distortion of lower symmetry was looked for, except any that an order of spins or orbitals brings, so the crystal may be unstable against one.", "The values with spin–orbit coupling rest on a further run, with no atom moved. All the others leave it out.", "The hull is built from a list of measured and predicted phases of these elements, in the same method. Most of those were relaxed by a learned potential and then loosely by DFT, which in a few left the potential's cell as it was.", "In our tests the cohesive energies of 22 transition metals missed by 0.4 eV per atom on average, and a compound carries its elements' errors in proportion.", "The states at the Fermi level are averaged over about 0.1 eV.", "The formation energy is relative to fcc Pd (ferromagnetic in r²SCAN, unlike the real metal; the moments lower that metal by about 10 meV per Pd atom), fcc Au and diamond Ge.", "Our list of phases has no other structure of this formula, so none was compared."], "values": {"formation_energy_eV_per_atom": -0.116, "energy_above_hull_meV_per_atom": 93, "cohesive_energy_eV_per_atom": 3.94, "band_gap_eV": 0.0, "states_at_fermi_level_per_eV_per_atom": 0.29, "unenhanced_sommerfeld_coefficient_mJ_per_K2_per_mol_of_atoms": 0.69, "density_g_per_cm3": 10.32, "volume_Å3_per_atom": 18.04, "magnetic_order": "none", "formation_energy_with_spin_orbit_eV_per_atom": -0.125, "band_gap_with_spin_orbit_eV": 0.0, "states_at_fermi_level_with_spin_orbit_per_eV_per_atom": 0.29, "dimensions_of_bonding": 3, "is_polar": false, "nearest_neighbours_Å": {"Pd–Ge": 2.59, "Au–Ge": 2.68}, "neighbours": {"Pd": "6 Ge at 2.59 Å and 2 Au at 2.81 Å", "Au": "6 Ge at 2.68 Å and 2 Pd at 2.81 Å", "Ge": "3 Pd at 2.59 Å and 3 Au at 2.68 Å"}, "shortest_distances_of_other_pairs_Å": {"Ge–Ge": 3.45, "Pd–Pd": 3.85, "Au–Au": 3.85}, "lowest_mixture_of_other_formulas": [{"formula": "PdGe", "space_group": "Pnma", "share_of_atoms": 0.5, "formation_energy_eV_per_atom": -0.418, "structure_is_from": "the Materials Project"}, {"formula": "Au", "share_of_atoms": 0.25}, {"formula": "Ge", "share_of_atoms": 0.25}], "energy_above_that_mixture_meV_per_atom": 93}, "structure": {"cell": {"a": 3.85, "c": 5.62}, "sites": [["Pd", "1a", 0, 0, 0], ["Au", "1b", 0, 0, 0.5], ["Ge", "2d", "1/3", "2/3", 0.2348]], "relaxed_in": "r²SCAN", "before_relaxation": {"source": "a guess, made by putting other elements into another crystal's structure, and relaxing or resizing it with learned potentials", "space_group": "P-3m1", "cell": {"a": 3.922, "c": 5.445}, "sites": [["Pd", "1a", 0, 0, 0], ["Au", "1b", 0, 0, 0.5], ["Ge", "2d", "1/3", "2/3", 0.2293]]}}, "notes_on_the_results": {"notes": ["The relaxed crystal is itself among the listed phases, one built by analogy with a form of PdAuSn₂.", "No lower state came from starting with parallel spins."]}, "run_times": {"relaxation_and_ground_state": ["The learned potential PET-MAD, first guess at the structure, which DFT may not use (4 atoms): 16 s on 4 vCPUs (AMD EPYC).", "r²SCAN single point, 4 runs (4 atoms): from 5 s (486 k-points, light settings) to 6 s (486 k-points, spin-polarised, light settings) on 4 vCPUs (AMD EPYC), summing to 23 s.", "r²SCAN relaxation (4 atoms, 700 k-points, 6 steps): 12 s on 4 vCPUs (AMD EPYC).", "r²SCAN relaxation (4 atoms, 3,468 k-points, 5 steps): 8 s on 16 vCPUs (AMD EPYC).", "r²SCAN single point with band energies (4 atoms, 700 k-points, bands at 377 k-points): 9 s on 4 vCPUs (AMD EPYC).", "r²SCAN single point with density of states (4 atoms, 2,250 k-points): 15 s on 4 vCPUs (AMD EPYC).", "r²SCAN+SOC single point with density of states (4 atoms, 2,250 k-points): 13 s on 16 vCPUs (AMD EPYC).", "Together these used 11 vCPU-minutes."]}}